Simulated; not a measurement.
{"formula": "Ag2CuZnF6", "space_group": "P2_1/c", "property": "dielectric response", "method": {"name": "r²SCAN finite displacements for the vibrations and the Born charges, by forces and Berry phases, and HSE06 perturbation theory for the electronic permittivity, at 0 K, in its magnetic order and averaged over that order's domains", "program": "dft", "known_error": "In our tests of this method on magnetic insulators in which HSE06 gave a value, most of them with a U, the electronic permittivity was typically 5% from the measured one (12 crystals, whose mean errors reached 10%), and the static one typically 7% (15, many measured at room temperature, whose mean errors reached 21%)."}, "notes": ["Perturbation theory here doesn't take r²SCAN with spin, so the electronic permittivity is HSE06's, on the same structure.", "The indices and the reflectance, at normal incidence, hold well below the gap and above the vibrations, and the polarisability is by Clausius and Mossotti's relation. A single permittivity is a mean over directions, and the single index and the reflectance follow from the mean electronic permittivity. The principal indices are listed lowest first, and the birefringence is their spread.", "Tensors have x along a and y in the plane of a and b, and a Born tensor is that of the atom at its site's listed position, with a row for each direction of the field. An element's sites are numbered in the structure's order.", "The listed frequencies are harmonic, at Γ and transverse, with each degenerate set given once. Stability away from Γ wasn't calculated.", "The remaining notes are on the crystal's structure and ground state.", "r²SCAN can choose the wrong magnetic order, or give one to a crystal that really has none."], "caution": "Some of these results are doubtful; see the notes after them.", "values": {"static_permittivity": 8.98, "electronic_permittivity": 2.71, "ionic_permittivity": 6.26, "refractive_index": 1.65, "principal_refractive_indices": [1.627, 1.655, 1.66], "birefringence": 0.033, "reflectance_below_the_gap": 0.06, "electronic_polarisability_Å3_per_formula_unit": 10.8, "static_permittivity_tensor": [[8.27, 0, 0.7], [0, 9.41, 0], [0.7, 0, 9.24]], "electronic_permittivity_tensor": [[2.74, 0, -0.03], [0, 2.74, 0], [-0.03, 0, 2.66]], "born_charges_e": [{"site": "Ag", "mean": 1.41, "tensor": [[1.42, 0.1, -0.04], [0.06, 1.4, 0], [-0.04, 0.02, 1.4]]}, {"site": "Cu", "mean": 2.13, "tensor": [[2.27, 0.06, -0.17], [-0.02, 2.3, 0.07], [-0.19, 0.02, 1.83]]}, {"site": "Zn", "mean": 2.41, "tensor": [[2.43, 0.08, 0.02], [-0.03, 2.42, -0.1], [0, -0.04, 2.37]]}, {"site": "F1", "mean": -1.21, "tensor": [[-1.22, 0.37, 0.04], [0.36, -1.37, -0.05], [0.05, -0.08, -1.02]]}, {"site": "F2", "mean": -1.21, "tensor": [[-1.35, -0.35, 0.03], [-0.36, -1.24, 0], [0.04, -0.01, -1.03]]}, {"site": "F3", "mean": -1.26, "tensor": [[-1.21, 0.03, 0.05], [0.1, -1.14, 0.02], [0.05, 0.03, -1.44]]}], "infrared_active_frequencies_cm-1": [54, 62, 67, 72, 83, 92, 100, 108, 121, 135, 149, 151, 158, 162, 180, 187, 188, 205, 207, 212, 222, 235, 244, 270, 271, 283, 314, 405, 408, 464, 464, 472, 472], "permittivity_that_each_adds": [0.09, 0.09, 0.21, 0.28, 0.02, 0.42, 0.2, 0.37, 0.01, 0.11, 0.15, 0.04, 0.49, 0.37, 0.01, 0.27, 0.83, 0.85, 0.0, 0.39, 0.08, 0.13, 0.03, 0.0, 0.09, 0.15, 0.03, 0.16, 0.0, 0.01, 0.19, 0.16, 0.01], "other_optical_frequencies_cm-1": [48, 57, 64, 73, 78, 85, 91, 93, 97, 128, 164, 183, 192, 197, 244, 244, 278, 292, 294, 300, 303, 388, 499, 513], "highest_polar_longitudinal_frequency_cm-1": 531}, "structure": {"cell": {"a": 5.436, "b": 5.457, "c": 9.955, "beta": 122.6}, "sites": [["Ag", "4e", 0.241, 0.0339, 0.7496], ["Cu", "2a", 0, 0, 0], ["Zn", "2d", 0.5, 0, 0.5], ["F", "4e", 0.1559, 0.2097, 0.4646], ["F", "4e", 0.253, 0.6934, 0.4631], ["F", "4e", 0.3381, 0.0153, 0.2692]], "relaxed_in": "r²SCAN", "starting_structure": "a calculated one from the Alexandria database"}, "ground_state": {"method": "r²SCAN", "program": "dft", "energy_above_hull_meV_per_atom": 8, "magnetic_order": "antiferromagnetic"}, "notes_on_the_results": {"notes": ["Of the 6.26 that the ions add to the mean permittivity, 0.85 comes from the vibration at 205 cm⁻¹ (kinetic energy 60% F, 24% Zn and 11% Cu) and 0.83 from that at 188 cm⁻¹ (50% F and 41% Zn). The lowest vibration that adds 0.1 or more is at 67 cm⁻¹ (84% Ag), and adds 0.21. The polar vibrations' mean frequency, weighted by what each adds and taken over inverse squares, is 133 cm⁻¹. That leaves out those under 62 cm⁻¹, which together add only 0.09.", "The lowest optical vibration's kinetic energy is 68% Ag and 32% F, and the highest one's 100% F.", "Where the gap without exact exchange is narrow or closed, as it is here, HSE06's electronic permittivity can be far off.", "The structure's symmetry forbids piezoelectricity.", "For comparison, the crystal was relaxed again and calculated wholly in PBEsol, with a U of 7 eV on Cu. Its volume there is 0.3% smaller. Its gap on the k-mesh is then 1.38 eV. That gives a mean electronic permittivity of 3.36 and a static one of 10.1, with the lowest vibration at 51 cm⁻¹. That relaxation, and any run in PBEsol with phonons or Berry phases, count in this record's times, but not in its values.", "The remaining notes are on the crystal's structure and ground state.", "Without a U, the gap in r²SCAN of a compound with moments on an open d shell can be several times too narrow."]}, "run_times": {"this_property": ["r²SCAN finite-difference Γ-point phonons with their ground state (40 atoms, 45 k-points, spin-polarised): 2.7 h on 16 vCPUs (Intel Xeon).", "r²SCAN single point with Berry-phase polarisation, 61 runs (40 atoms, 5×5×5 k-mesh, spin-polarised): 95 s to 6.8 min each on 16 vCPUs, summing to 4.1 h.", "HSE06 single point (40 atoms, 16 k-points, spin-polarised): 6.3 min on 16 vCPUs (Intel Xeon).", "HSE06 DFPT permittivity and Born charges with their ground state (40 atoms, 16 k-points, further k-points of its own for the field's response, spin-polarised): 73 min on 32 vCPUs (Intel Xeon).", "PBEsol+U single point, 3 runs (40 atoms, spin-polarised): from 12 s (24 k-points) to 38 s (96 k-points) on 16 vCPUs, summing to 82 s.", "PBEsol+U search for the lowest filling of the orbitals (40 atoms, 8 k-points, spin-polarised, light settings): 87 s on 4 vCPUs (Intel Xeon).", "PBEsol+U relaxation (40 atoms, 24 k-points, spin-polarised, 8 steps): 97 s on 16 vCPUs (Intel Xeon).", "PBEsol+U single point with band energies, 2 runs (40 atoms, 96 k-points, spin-polarised): 1.7 min (bands at 22 k-points) and 1.8 min (bands at 89 k-points) on 16 vCPUs (Intel Xeon).", "PBEsol+U DFPT Γ-point phonons, permittivity and Born charges with their ground state (40 atoms, 45 k-points, further k-points of its own for the field's response, spin-polarised): 56 min on 16 vCPUs (Intel Xeon).", "Together these used 167 vCPU-hours."]}}